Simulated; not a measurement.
{"formula": "RhIrCuSi", "space_group": "F-43m", "property": "Mössbauer parameters", "of": {"nucleus": "193Ir"}, "method": {"name": "r²SCAN", "program": "dft", "known_error": "In our tests its isomer shifts missed 7 measured ones by 0.12 mm/s on average, of a range of 2.5, but none was in an alloy."}, "notes": ["The parameters are for atoms at rest. They are calculated with harder PAW data than usual. Velocities are for the γ ray of 73 keV.", "The isomer shift is against Ir metal, from the density at the nucleus by a straight line that is fitted to the measured shifts of 7 sites. So few sites make the known error itself unsure, and five of them are complex ions, which we calculated in salts of our own choice.", "The values leave out spin–orbit coupling."], "values": {"sites": {"Ir": {"isomer_shift_mm_per_s": -0.8, "quadrupole_splitting_mm_per_s": 0}}}, "structure": {"cell": {"a": 5.86}, "sites": [["Rh", "4a", 0, 0, 0], ["Ir", "4b", 0.5, 0.5, 0.5], ["Cu", "4c", 0.25, 0.25, 0.25], ["Si", "4d", 0.75, 0.75, 0.75]], "relaxed_in": "r²SCAN", "starting_structure": "a calculated one from the Alexandria database"}, "ground_state": {"method": "r²SCAN", "program": "dft", "energy_above_hull_meV_per_atom": 31, "magnetic_order": "none"}, "notes_on_the_results": {"notes": ["By Löwdin's projections, Ir's d orbitals hold 8.21 electrons. These counts move charge from anions to cations, so they compare only between sites with like neighbours, and to about 0.03 electron."]}, "run_times": {"this_property": ["r²SCAN single point with electric field gradients, 2 runs (4 atoms, 800 eV cutoff): 47 s (20×20×20 k-mesh) and 98 s (27×27×27 k-mesh) on 4 vCPUs (AMD EPYC).", "r²SCAN single point (4 atoms, 16×16×16 k-mesh): 15 s on 4 vCPUs (AMD EPYC).", "Together these used 11 vCPU-minutes."]}}